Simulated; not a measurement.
{"formula": "Sc6InBi", "space_group": "P4/mmm", "property": "relaxed structure and formation energy", "method": {"name": "r²SCAN", "program": "our DFT code", "known_error": "On alloys and other crystals with few anions or none in our tests, it missed measured formation enthalpies by 0.05 eV per atom and volumes by 1.5% on average. Its competing phases and elements may have used any of our builds. Put on one zero, their energies agreed within 0.13 meV per atom in nine of ten, but about one magnetic run in fifty ended in another state."}, "notes": ["A learned potential took the relaxation's first steps, and DFT finished it. No distortion of lower symmetry was looked for, except any that an order of spins or orbitals brings, so the crystal may be unstable against one.", "The values with spin–orbit coupling rest on a further run, with no atom moved and the spins started along c. All the others leave it out. In our tests on six compounds, our DFT code and VASP differed by 0.01 eV per atom on average in the coupling's effect on the formation energy.", "The hull is built from a list of measured and predicted phases of these elements, in the same method. Most of those were relaxed by a learned potential and then loosely by DFT, which in a few left the potential's cell as it was.", "In our tests the cohesive energies of 22 transition metals missed by 0.4 eV per atom on average, and a compound carries its elements' errors in proportion.", "Without spin–orbit coupling, which lowers free atoms of Tl, Pb, Bi and Po, the cohesive energy is too high.", "The states at the Fermi level are averaged over about 0.1 eV.", "A label such as Sc1 counts that element's sites, in the structure's order.", "Our list of phases has no other structure of this formula, so none was compared.", "r²SCAN can give a metal moments that are too large, or that the real one lacks, and can choose the wrong order."], "values": {"formation_energy_eV_per_atom": -0.389, "energy_above_hull_meV_per_atom": 49, "cohesive_energy_eV_per_atom": 4.0, "band_gap_eV": 0.0, "states_at_fermi_level_per_eV_per_atom": 0.68, "unenhanced_sommerfeld_coefficient_mJ_per_K2_per_mol_of_atoms": 1.6, "density_g_per_cm3": 5.22, "volume_Å3_per_atom": 23.61, "magnetic_order": "ferromagnetic", "kind_of_order_is_decided_in_this_method": true, "net_moment_μB_per_formula_unit": 5.41, "formation_energy_with_spin_orbit_eV_per_atom": -0.375, "band_gap_with_spin_orbit_eV": 0.0, "states_at_fermi_level_with_spin_orbit_per_eV_per_atom": 0.68, "dimensions_of_bonding": 3, "is_polar": false, "nearest_neighbours_Å": {"Sc–In": 3.18, "Sc–Sc": 3.18, "Sc–Bi": 3.22}, "neighbours": {"Sc1": "8 Sc at 3.18 Å and 4 In at 3.22 Å [cuboctahedron]", "Sc2": "4 Bi at 3.22 Å and 8 Sc at 3.26 Å [cuboctahedron]", "Sc3": "8 Sc (2 at 3.18, 4 at 3.22 and 2 at 3.26 Å), 2 In at 3.18 Å and 2 Bi at 3.26 Å [cuboctahedron]", "In": "12 Sc (8 at 3.18 and 4 at 3.22 Å) [cuboctahedron]", "Bi": "12 Sc (4 at 3.22 and 8 at 3.26 Å) [cuboctahedron]"}, "lowest_mixture_of_other_formulas": [{"formula": "Sc3In", "space_group": "P6_3/mmc", "share_of_atoms": 0.5, "formation_energy_eV_per_atom": -0.382, "structure_is_from": "the Materials Project"}, {"formula": "Sc2Bi", "space_group": "P4/nmm", "share_of_atoms": 0.375, "formation_energy_eV_per_atom": -0.66, "structure_is_by_analogy": true}, {"formula": "Sc", "share_of_atoms": 0.125}], "energy_above_that_mixture_meV_per_atom": 49}, "structure": {"cell": {"a": 4.556, "c": 9.103}, "sites": [["Sc", "1a", 0, 0, 0], ["Sc", "1b", 0, 0, 0.5], ["Sc", "4i", 0, 0.5, 0.2431], ["In", "1c", 0.5, 0.5, 0], ["Bi", "1d", 0.5, 0.5, 0.5]], "relaxed_in": "r²SCAN", "before_relaxation": {"source": "a calculated one from the Alexandria database", "space_group": "P4/mmm", "cell": {"a": 4.551, "c": 9.108}, "sites": [["Sc", "1a", 0, 0, 0], ["Sc", "1b", 0, 0, 0.5], ["Sc", "4i", 0, 0.5, 0.244], ["In", "1c", 0.5, 0.5, 0], ["Bi", "1d", 0.5, 0.5, 0.5]]}}, "notes_on_the_results": {"notes": ["The formation energy is relative to hcp Sc (ferromagnetic in r²SCAN, unlike the real metal; the moments lower that metal by about 40 meV per Sc atom), tetragonal In and rhombohedral Bi."]}, "run_times": {"relaxation_and_ground_state": ["The learned potential PET-MAD, first guess at the structure, which DFT may not use (8 atoms): 15 s on 4 vCPUs (AMD EPYC).", "Our DFT code, r²SCAN single point, 14 runs (8 atoms): from 8 s (75 k-points, spin-polarised) to 66 s (216 k-points, spin-polarised, light settings) on 4 vCPUs (AMD EPYC), summing to 5.8 min.", "Our DFT code, r²SCAN single point, 8 runs (16 atoms, spin-polarised): from 17 s (144 k-points, light settings) to 1.7 min (147 k-points, light settings) on 16 vCPUs (AMD EPYC), summing to 5.9 min.", "Our DFT code, r²SCAN relaxation, 2 runs (spin-polarised): 11 s (8 atoms, 192 k-points, 4 steps) and 54 s (16 atoms, 98 k-points, 5 steps) on 16 vCPUs (AMD EPYC).", "Our DFT code, r²SCAN single point, 2 runs (16 atoms, 243 k-points, spin-polarised): 67 s to 3.5 min each on 16 vCPUs (AMD EPYC).", "Our DFT code, r²SCAN relaxation (16 atoms, 243 k-points, spin-polarised, 5 steps): 1.7 min on 16 vCPUs (AMD EPYC).", "Our DFT code, r²SCAN single point with band energies (8 atoms, 512 k-points, bands at 121 k-points, spin-polarised): 20 s on 16 vCPUs (AMD EPYC).", "Our DFT code, r²SCAN single point with density of states (8 atoms, 128 k-points, 1,024-point k-mesh for the density of states, spin-polarised): 15 s on 16 vCPUs (AMD EPYC).", "Our DFT code, r²SCAN+SOC single point with density of states (8 atoms, 128 k-points, 1,024-point k-mesh for the density of states): 31 s on 16 vCPUs (AMD EPYC).", "Together these used 4.2 vCPU-hours."]}}